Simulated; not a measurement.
{"formula": "Cr", "space_group": "Im-3m", "property": "sound speeds, the Debye temperature, and rough estimates of the thermal conductivity", "method": {"name": "Christoffel's equation for sound, starting from the crystal as relaxed in PBEsol", "program": "dft", "run_in": "PBEsol", "by_quantity": ["Debye temperature, longitudinal speed of sound, transverse speed of sound: PBEsol, from the elastic constants"], "in_general": "The elastic constants, from strained cells in the ground state's own method, give the speeds and the Debye temperature. Cahill's model gives the conductivity of a glass, and Slack's formula a rough one for the crystal, with no scattering calculated and the anharmonicity guessed from Poisson's ratio. In our test on 51 measured crystals, with r²SCAN's elastic constants, Slack's was typically off by a factor of 2.6, either way. The ground state's own program gives the stresses. Our own scripts fit the elastic constants to them, and apply the published formulas."}, "values": {"longitudinal_sound_speed_of_a_polycrystal_in_km/s": 7.74, "shear_sound_speed_of_a_polycrystal_in_km/s": 4.18, "Debye_mean_of_the_sound_speeds_in_km/s": 4.63, "highest_sound_speed_in_any_direction_in_km/s": 8.35, "lowest_sound_speed_in_any_direction_in_km/s": 3.71, "acoustic_impedance_of_a_polycrystal_in_MRayl": 60.0, "Debye_temperature_from_the_elastic_constants_in_K": 617, "least_lattice_thermal_conductivity_at_300_K_by_Cahill's_model_in_W/(m_K)": 1.37, "lattice_thermal_conductivity_at_300_K_by_Slack's_formula_in_W/(m_K)": null}, "structure": {"cell": {"a": 2.814}, "sites": [["Cr", "2a", 0, 0, 0]], "relaxed_in": "PBEsol", "starting_structure": "a measured one from the Crystallography Open Database"}, "notes_on_the_results": {"notes": ["Sound, from the elastic constants by the DFT code's PBEsol: in a polycrystal 7.74 km/s lengthwise and 4.18 in shear, from a bulk modulus of 284 GPa, a shear modulus of 135 GPa and a density of 7.75 g/cm³. Its acoustic impedance is 60.0 MRayl.", "The three waves' speeds in km/s are 8.35, 3.71 and 3.71 along a. Over all directions they range from 3.71 to 8.35.", "Debye temperature: 617 K, from a mean speed of 4.63 km/s, which is over the single crystal's directions and weights the slowest waves most.", "Cahill's model gives 1.37 W/(m K) at 300 K for the conductivity that its lattice would have as a glass, which is roughly the least that it could have.", "In PBEsol it is a metal, whose electrons carry and scatter heat, so Slack's estimate is left out."]}, "run_times": {"this_calculation": ["PBEsol relaxation in a fixed cell for the elastic constants, 2 runs (1 atom, 33×33×33 k-mesh, 1 step): 11 to 13 s each on 4 vCPUs (Intel Xeon)."]}}